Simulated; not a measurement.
{"what": "the Si 2p and O 1s XPS lines at a defect", "defect": "a dangling bond on Si, backed by two Si and one O", "place": "0.5 Å into the Si from interface 1, the upper (001) face of Si under SiO₂", "stack": "La-doped HfO₂/SiO₂ on Si(001)", "series": ["XPS lines: the dangling bonds of one stack, in a stack of La-doped HfO₂/SiO₂ on Si(001)"], "model": "The clean cell has 287 atoms and is 10.9 × 10.9 Å in the plane. It repeats 16 Å of Si, 6 Å of amorphous SiO₂, 11 Å of amorphous HfO₂ and 6 Å of amorphous SiO₂, with no vacuum. The cell is a periodic stack of 16 Å of Si(001), at its own r²SCAN lattice in the plane, and 11 Å of amorphous HfO₂, of about 9.0 g/cm³, with 6 Å of amorphous SiO₂ between them on each side. Two La atoms (1.7×10¹⁴ cm⁻²) lie at each interface of the SiO₂ with the HfO₂, as a dipole layer. The channel's two faces have 24 Si–O and 4 Si–H bonds, and 2 Si–Si between their own atoms. The film has just enough oxygen to close every shell. The learned potentials NEP89 and PET-MAD melted the film and cooled it over about 160 ps, with restraints that kept the faces' chosen bonds, the layers and a small dipole, and kept it from crystallising. It was chosen from several such quenches for a clean gap and a weak field in the channel, in r²SCAN. r²SCAN made and undid 24 defects in it, to let it settle, and relaxed its atoms and its period. A real interface has many local structures, and this is only one model.", "method": "XPS binding energies by ΔSCF in VASP 6.6.1, with plane waves to 420 eV and PAW potentials, in the screened hybrid HSE06, the meta-GGA r²SCAN and the GGA PBEsol, each self-consistent. A binding energy is the total energy with one core electron taken from one atom, less the ground state's, with the atoms held. The valence electrons relax about the hole. The hole is spherical and has no spin, and the other core electrons are frozen, so there are no multiplets, spin–orbit splittings, satellites or widths. The structures were relaxed beforehand in our DFT code's HSE06. The runs have the one k-point (¼, ¼, ¼). The electron leaves the cell, and the hole's periodic images are removed by this study's own solution of Komsa and Pasquarello's model, with the layers' calculated optical permittivities. That leaves a lone hole at its nearest interface, with the thick layer on each side going on for ever, and with any layer of under 8.5 Å between them as it is. No layer has free carriers. The defect has the lowest form that a search found near its site, from starts that were built by rule or proposed by learned potentials. It's named as it was built, and its bonds show what it became. Only a few of the added and near atoms have a hole. Most near ones were picked for a bond to an added atom or for the largest change of their potential in our DFT code, so they aren't typical. Each charge has the spin that a search for lower electronic states found in our DFT code, and keeps it with the hole. Of the charges that stayed at the defect, those given are up to three that HSE06 has lowest as the Fermi level crosses the gap of Si, with the one at its top, and the neutral one of a bare O vacancy. None under −4 was tried, and those over +4 only for some impurities and added protons. The defect's own images are removed by that model too, with static permittivities, and its cell is lined up with the clean stack at the far atoms. The PAW files are H, Hf_sv_GW, La, O and Si_GW. VASP's warning from BRMIX comes once, as a charged cell's run starts from neutral atoms' densities, and is harmless there. Where mixing didn't settle, a run went on by direct minimisation, and any error from FEXCP is that first try's.", "known_errors": "Against measurements, this study's HSE06 values (r²SCAN's at metals) were off on average by 0.32 eV (28.4%) in 55 shifts of atoms at interfaces or defects (with the right sign in 50 of the 51 of 0.3 eV or more), 0.33 eV (12.1%) in 16 shifts between layers (with the right sign in 16 of the 16 of 0.3 eV or more) and 0.42 eV (42% of a typical shift of 1 eV) in 38 lines counted from another element's or from a metal's Fermi level. Our marks are 25% with nine right signs in ten for each of the first two groups, and 0.5 eV for the third. By those, the first misses. Without GeO₂'s values, whose miss led us to change Ge's PAW file, the first group was 0.29 eV (26.6%) off, and the first misses. 49 more measured values have no calculated one. A measured peak's assignment to a bonding is itself often inferred, and some were measured on another shell, as Ga's and Ge's 3d. Of the shifts in the first two groups, Si's 36 were 0.20 eV (10.8%) off; O's 12 were 0.50 eV (32.1%) off. As a test of the frozen core, HSE06's shifts between gas molecules were set against all-electron ΔSCF in PySCF: Si 2p was, on average over 5 shifts, 0.26 eV (12%) too large; O 1s was, on average over 15 shifts, 0.02 eV (1%) off. In r²SCAN, a cell of twice the area moved six shifts in three clean stacks by up to 0.04 eV (4% of a shift of 1 eV), and a 4 × 4 mesh of k-points by up to 0.01. A shift between two layers includes this model's interface dipole. Its error can only be judged from the band offsets, which have the functional's own error too. Over this study's defects the size checks average 0.02, 0.03 and 0.07 eV at charges 0, ±1 and ±2 (about 9, 3 and 6% of the initial-state changes), though far-reaching forms have none. At ±3 and ±4, where few have one, the correction for the defect's images averages 0.4 eV (25%). No higher charge has one, so those are the least sure. ", "notes": ["The Fermi levels given are this cell's. With the changes of HSE06's energies in a cell of twice the area, another charge is the lowest over 1% of the gap, and charge −1 is never the lowest.", "An unpaired electron splits the lines of the atoms that it lies on, and the values are of the mean.", "No value is given where it wasn't run, as r²SCAN's hole had drawn electrons into an empty level. That is so in HSE06 for Si95 in charge +1 and Si95 in charge 0.", "No value is given where the hole pulls an empty level under the filled ones, and draws electrons into it, which sudden photoemission need not do. That is so in r²SCAN and PBEsol for Si95 in charge +1, O98 in charge +1 and Si95 in charge 0, and in PBEsol for O98 in charge 0.", "No value is given where a run didn't converge or gave no result. That is so in HSE06 for O98 in charge +1.", "No hole was made on La, as in tests that pulled its empty 4f shell under the filled levels, and didn't converge."], "conventions": "A shift is positive where the binding energy is higher, and counts from a layer's mean line in the clean stack: Si 2p from that of the Si and O 1s from that of the amorphous SiO₂ between interfaces 1 and 2. A mean line is that of the layer's regular inner atoms, with their mean initial state and the mean screening of up to three of them. A shift's initial-state part is that of the core's Kohn–Sham level in the ground state, and its final-state part is the rest, which comes from how the hole is screened. Each binding energy is calculated as a difference from the same line in a gas, and put on an absolute scale by the measured Si 2p at 107.3 eV in SiH₄ (as given in Ozaki, arXiv:1607.05544, 2016) and O 1s at 539.9 eV in H₂O (as given in Huang, J. Chem. Theory Comput., 20, 7990, 2024). A shift uses no measured value. The valence edge of Si is its bulk's, at the layer's middle in the clean stack, in each functional's own bands, and a crystal's includes spin–orbit coupling. Its distance from this cell's last filled level is our DFT code's, with r²SCAN's for PBEsol. A measurement from the Fermi level is higher by that level's height over the edge. An IAO charge is an atom's charge in our DFT code's intrinsic atomic orbitals, in HSE06, without the hole. Atoms keep their numbers in the clean stack. A depth counts from the plane that divides two layers, which an interface's own atoms can lie on either side of. Interface 1 is the upper (001) face of Si under SiO₂. Interface 2 is the first interface of SiO₂ with HfO₂. Interface 3 is the second interface of SiO₂ with HfO₂. Interface 4 is the lower (001) face of Si under SiO₂. Added atoms follow the last. A change is an atom's binding energy with the defect, less its own in the clean stack. Places in Å count from the defect's centre, with z across the layers. In the model of the images the defect is three Gaussian charges of either sign, at that centre and 4 Å above and below it, which add up to its own and are fitted to the far atoms' levels. A size check is what a cell of twice the area, relaxed again, would add to a line's initial-state part, going by the potential at that atom in our DFT code's HSE06. The values don't include it.", "mean_lines_of_the_clean_stack": [{"line": "Si 2p", "layer": "Si", "inner_atoms": 64, "of_which_a_hole_counts_in_the_mean": 1, "shift_eV": "the zero", "Si 2p binding energy from the valence edge of Si, eV": {"HSE06": 99.15, "r²SCAN": 99.28, "PBEsol": 99.59}, "standard_deviation_of_their_initial_state_shifts_in_PBEsol_eV": 0.07, "slope_of_the_layer's_initial_state_shifts_along_z_in_PBEsol_eV_per_nm": 0.04, "part of the line that is screening by the other layers, in the continuum model, eV": 0.02}, {"line": "Si 2p", "layer": "amorphous SiO₂ between interfaces 1 and 2", "inner_atoms": 10, "of_which_a_hole_counts_in_the_mean": 3, "shift_eV": {"HSE06": 3.79, "r²SCAN": 3.88, "PBEsol": 3.49}, "Si 2p binding energy from the valence edge of Si, eV": {"HSE06": 102.93, "r²SCAN": 103.16, "PBEsol": 103.09}, "standard_deviation_of_their_initial_state_shifts_in_PBEsol_eV": 0.25, "slope_of_the_layer's_initial_state_shifts_along_z_in_PBEsol_eV_per_nm": 0.08, "part of the line that is screening by the other layers, in the continuum model, eV": -0.59}, {"line": "O 1s", "layer": "amorphous SiO₂ between interfaces 1 and 2", "inner_atoms": 15, "of_which_a_hole_counts_in_the_mean": 3, "shift_eV": "the zero", "O 1s binding energy from the valence edge of Si, eV": {"HSE06": 532.13, "r²SCAN": 532.43, "PBEsol": 532.57}, "standard_deviation_of_their_initial_state_shifts_in_PBEsol_eV": 0.16, "slope_of_the_layer's_initial_state_shifts_along_z_in_PBEsol_eV_per_nm": 0.08, "part of the line that is screening by the other layers, in the continuum model, eV": -0.53}, {"line": "O 1s", "layer": "amorphous HfO₂", "inner_atoms": 26, "of_which_a_hole_counts_in_the_mean": 3, "shift_eV": {"HSE06": -2.17, "r²SCAN": -2.19, "PBEsol": -2.09}, "O 1s binding energy from the valence edge of Si, eV": {"HSE06": 529.96, "r²SCAN": 530.24, "PBEsol": 530.49}, "standard_deviation_of_their_initial_state_shifts_in_PBEsol_eV": 0.27, "slope_of_the_layer's_initial_state_shifts_along_z_in_PBEsol_eV_per_nm": 0.19, "part of the line that is screening by the other layers, in the continuum model, eV": 0.0}, {"line": "Si 2p", "layer": "amorphous SiO₂ between interfaces 3 and 4", "inner_atoms": 10, "of_which_a_hole_counts_in_the_mean": 3, "shift_eV": {"HSE06": 3.65, "r²SCAN": 3.74, "PBEsol": 3.37}, "Si 2p binding energy from the valence edge of Si, eV": {"HSE06": 102.8, "r²SCAN": 103.03, "PBEsol": 102.96}, "standard_deviation_of_their_initial_state_shifts_in_PBEsol_eV": 0.31, "slope_of_the_layer's_initial_state_shifts_along_z_in_PBEsol_eV_per_nm": -0.04, "part of the line that is screening by the other layers, in the continuum model, eV": -0.53}, {"line": "O 1s", "layer": "amorphous SiO₂ between interfaces 3 and 4", "inner_atoms": 14, "of_which_a_hole_counts_in_the_mean": 3, "shift_eV": {"HSE06": -0.21, "r²SCAN": -0.22, "PBEsol": -0.2}, "O 1s binding energy from the valence edge of Si, eV": {"HSE06": 531.92, "r²SCAN": 532.21, "PBEsol": 532.37}, "standard_deviation_of_their_initial_state_shifts_in_PBEsol_eV": 0.18, "slope_of_the_layer's_initial_state_shifts_along_z_in_PBEsol_eV_per_nm": -0.04, "part of the line that is screening by the other layers, in the continuum model, eV": -0.53}], "the_same_atoms_in_the_clean_stack": [{"atom": "Si95", "place": "0.5 Å into the Si from interface 1", "bonds_angstrom": {"H106": 1.484, "O98": 1.654, "Si84": 2.339, "Si85": 2.343}, "iao_charge": 0.68, "Si 2p shift, eV": {"HSE06": 1.11, "r²SCAN": 1.16, "PBEsol": 1.0}, "parts_of_PBEsol's_shift_eV": {"initial_state": 0.4, "final_state": 0.6}}, {"atom": "O98", "place": "0.1 Å into the Si from interface 1", "bonds_angstrom": {"Si96": 1.639, "Si95": 1.654}, "bond_angles_degrees": [145], "iao_charge": -0.89, "O 1s shift, eV": {"HSE06": -1.14, "r²SCAN": -1.12, "PBEsol": -1.1}, "parts_of_PBEsol's_shift_eV": {"initial_state": -0.04, "final_state": -1.06}}], "with_the_defect": [{"charge": "+1", "net_spin_moment_mu_B": 0, "Fermi levels at which our DFT code's HSE06 has it lowest of the charges that stayed at the defect, in eV over the valence edge of Si where that layer comes nearest, in a gap of 1.13 eV": [0.0, 0.21], "place": "0.9 Å into the Si from interface 1", "atoms_with_a_hole": [{"atom": "Si95", "which": "0.0 Å from the defect's centre", "place": "1.0 Å into the Si from interface 1", "bonds_angstrom": {"O98": 1.607, "Si84": 2.291, "Si85": 2.295}, "bond_angles_degrees": [114, 116, 122], "iao_charge": 0.86, "size_check_eV": -0.03}, {"atom": "O98", "which": "1.6 Å from the defect's centre", "place": "0.2 Å into the Si from interface 1", "bonds_angstrom": {"Si95": 1.607, "Si96": 1.68}, "bond_angles_degrees": [136], "iao_charge": -0.85, "size_check_eV": -0.02}], "near_atoms_angstrom": {"Si95": [0.0, 0.0, 0.0], "O98": [1.03, 0.97, 0.76], "Si84": [-1.82, 1.02, -0.96], "Si85": [0.98, -1.86, -0.91], "Si96": [2.23, 2.06, 0.31], "Si79": [-0.34, 2.39, -2.23], "Si80": [2.36, -0.46, -2.28], "Si71": [0.97, 0.96, -3.56], "Si76": [-3.13, -0.53, -2.16], "Si77": [-0.54, -3.16, -2.14], "O201": [1.44, -0.6, 3.57], "Si94": [2.03, -3.32, 0.61], "Si87": [1.01, 3.73, -0.81], "O105": [2.45, -2.48, 1.93], "Si88": [3.75, 0.91, -1.0], "Si92": [-3.33, 2.18, 0.39], "O103": [-2.58, 2.69, 1.73]}, "PBEsol's initial-state changes of the near atoms' lines, with no hole, eV": {"Si95 2p": 1.47, "O98 1s": 1.01, "Si84 2p": 0.72, "Si85 2p": 0.69, "Si96 2p": 0.51, "Si79 2p": 0.52, "Si80 2p": 0.49, "Si71 2p": 0.35, "Si76 2p": 0.36, "Si77 2p": 0.35, "O201 1s": 0.15, "Si94 2p": 0.43, "Si87 2p": 0.35, "O105 1s": 0.3, "Si88 2p": 0.34, "Si92 2p": 0.43, "O103 1s": 0.32}}, {"charge": "0", "net_spin_moment_mu_B": 1, "hirshfeld_spins_in_dft's_HSE06": {"Si95": 0.59}, "Fermi levels at which our DFT code's HSE06 has it lowest of the charges that stayed at the defect, in eV over the valence edge of Si where that layer comes nearest, in a gap of 1.13 eV": [0.22, 1.11], "place": "0.5 Å into the Si from interface 1", "atoms_with_a_hole": [{"atom": "Si95", "which": "0.0 Å from the defect's centre", "place": "0.5 Å into the Si from interface 1", "bonds_angstrom": {"O98": 1.656, "Si84": 2.337, "Si85": 2.339}, "bond_angles_degrees": [107, 109, 110], "iao_charge": 0.53, "size_check_eV": 0.0}, {"atom": "O98", "which": "1.7 Å from the defect's centre", "place": "0.1 Å into the Si from interface 1", "bonds_angstrom": {"Si96": 1.642, "Si95": 1.656}, "bond_angles_degrees": [145], "iao_charge": -0.88, "O 1s shift, eV": {"HSE06": -1.23, "r²SCAN": -1.21}, "change_eV": {"HSE06": -0.09, "r²SCAN": -0.09}, "size_check_eV": 0.0}], "near_atoms_angstrom": {"Si95": [0.0, 0.0, 0.0], "O98": [1.16, 1.09, 0.45], "Si84": [-1.59, 1.1, -1.32], "Si85": [1.07, -1.64, -1.27], "Si96": [2.31, 2.13, -0.08], "O201": [1.6, -0.47, 3.18], "Si79": [-0.24, 2.5, -2.63], "Si80": [2.48, -0.36, -2.68], "O105": [2.58, -2.36, 1.51], "Si94": [2.14, -3.17, 0.15], "Si92": [-3.15, 2.27, -0.06], "Si76": [-2.96, -0.37, -2.54], "Si77": [-0.37, -3.01, -2.53], "O103": [-2.46, 2.81, 1.32], "O260": [-0.44, 0.92, 3.92], "Si87": [1.14, 3.83, -1.22], "Si88": [3.86, 1.04, -1.42]}, "PBEsol's initial-state changes of the near atoms' lines, with no hole, eV": {"Si95 2p": 0.13, "O98 1s": 0.07, "Si84 2p": 0.07, "Si85 2p": 0.06, "Si96 2p": 0.02, "O201 1s": 0.0, "Si79 2p": 0.02, "Si80 2p": 0.01, "O105 1s": -0.01, "Si94 2p": -0.01, "Si92 2p": 0.0, "Si76 2p": 0.01, "Si77 2p": 0.01, "O103 1s": 0.0, "O260 1s": 0.0, "Si87 2p": 0.01, "Si88 2p": 0.01}}, {"charge": "−1", "net_spin_moment_mu_B": 0, "Fermi levels at which our DFT code's HSE06 has it lowest of the charges that stayed at the defect, in eV over the valence edge of Si where that layer comes nearest, in a gap of 1.13 eV": [1.12, 1.13], "place": "0.2 Å into the Si from interface 1", "new_bonds_angstrom": {"O198–Hf251": 2.48}, "broken_bonds_angstrom": {"O198–Hf242": 2.99}, "atoms_with_a_hole": [{"atom": "Si95", "which": "0.0 Å from the defect's centre", "place": "0.2 Å into the Si from interface 1", "bonds_angstrom": {"O98": 1.726, "Si84": 2.399, "Si85": 2.404}, "bond_angles_degrees": [96, 98, 100], "iao_charge": 0.19, "Si 2p shift, eV": {"HSE06": -0.65, "r²SCAN": -0.58, "PBEsol": -0.53}, "parts_of_PBEsol's_shift_eV": {"initial_state": -0.78, "final_state": 0.25}, "change_eV": {"HSE06": -1.76, "r²SCAN": -1.74, "PBEsol": -1.53}, "parts_of_PBEsol's_change_eV": {"initial_state": -1.18, "final_state": -0.35}, "size_check_eV": 0.04}, {"atom": "O98", "which": "1.7 Å from the defect's centre", "place": "at interface 1", "bonds_angstrom": {"Si96": 1.616, "Si95": 1.726}, "bond_angles_degrees": [153], "iao_charge": -0.89, "O 1s shift, eV": {"HSE06": -2.3, "r²SCAN": -2.23, "PBEsol": -2.13}, "parts_of_PBEsol's_shift_eV": {"initial_state": -0.86, "final_state": -1.27}, "change_eV": {"HSE06": -1.16, "r²SCAN": -1.11, "PBEsol": -1.03}, "parts_of_PBEsol's_change_eV": {"initial_state": -0.82, "final_state": -0.21}, "size_check_eV": 0.03}], "near_atoms_angstrom": {"Si95": [0.0, 0.0, 0.0], "O98": [1.26, 1.17, 0.17], "Si84": [-1.39, 1.12, -1.61], "Si85": [1.09, -1.45, -1.58], "Si96": [2.37, 2.18, -0.43], "O201": [1.74, -0.36, 2.86], "O105": [2.69, -2.27, 1.13], "O260": [-0.32, 1.03, 3.57], "Si94": [2.21, -3.03, -0.25], "Si92": [-3.0, 2.33, -0.44], "O103": [-2.36, 2.91, 0.96], "Si79": [-0.16, 2.57, -2.97], "Si80": [2.55, -0.29, -3.02], "Si215": [1.3, 0.96, 3.67], "Si76": [-2.82, -0.24, -2.89], "Si77": [-0.24, -2.89, -2.87], "Si138": [2.61, -1.72, 2.64]}, "PBEsol's initial-state changes of the near atoms' lines, with no hole, eV": {"Si95 2p": -1.18, "O98 1s": -0.82, "Si84 2p": -0.57, "Si85 2p": -0.58, "Si96 2p": -0.49, "O201 1s": -0.18, "O105 1s": -0.32, "O260 1s": -0.08, "Si94 2p": -0.43, "Si92 2p": -0.4, "O103 1s": -0.31, "Si79 2p": -0.41, "Si80 2p": -0.41, "Si215 2p": -0.09, "Si76 2p": -0.37, "Si77 2p": -0.38, "Si138 2p": -0.19}}], "agreement_of_the_functionals_on_the_changes": {"margin": 0.1, "all methods": {"on_each_atom's_sign": {"agree": 2, "disagree": 0, "too_close_to_tell": 1}, "on_each_pair's_order": {"agree": 3, "disagree": 0}}, "r²SCAN against HSE06": {"on_each_atom's_sign": {"agree": 2, "disagree": 0, "too_close_to_tell": 1}, "on_each_pair's_order": {"agree": 3, "disagree": 0}, "mean_difference": 0.0233, "mean_absolute_difference_as_percent_of_the_mean_size": 2.3, "mean_absolute_difference_in_changes_between_atoms_as_percent_of_their_mean_size": 3.0}, "PBEsol against HSE06": {"on_each_atom's_sign": {"agree": 2, "disagree": 0}, "on_each_pair's_order": {"agree": 1, "disagree": 0}, "mean_difference": 0.18, "mean_absolute_difference_as_percent_of_the_mean_size": 12.3, "mean_absolute_difference_in_changes_between_atoms_as_percent_of_their_mean_size": 16.7}}, "median minutes for one hole on 32 CPUs, with each functional starting from the last one's orbitals": {"PBEsol": 39.5, "r²SCAN": 15.0, "HSE06": 69.0}, "run_times": ["single points of the ground state in VASP, in PBEsol, then r²SCAN, then HSE06, 4 runs (286 to 287 atoms): 7,003 to 11,354 s each on 32 vCPUs (AMD EPYC, Intel Xeon).", "single points with a core hole in VASP, in PBEsol, then r²SCAN, then HSE06, 22 runs (286 to 287 atoms): 4,664 to 11,647 s each on 32 vCPUs (AMD EPYC, Intel Xeon).", "single points with a core hole in VASP, in PBEsol, then r²SCAN, 2 runs (286 atoms): 4,286 to 5,483 s each on 32 vCPUs (AMD EPYC, Intel Xeon)."]}